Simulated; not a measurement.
{"formula": "CsClO3", "space_group": "R3m", "property": "infrared spectrum", "method": {"name": "r²SCAN, from the harmonic vibrations at Γ and the Born charges", "program": "dft", "known_error": "In our tests of r²SCAN on 200 measured infrared and Raman lines of 41 crystals, half of the frequencies were within 1.6% and nine in ten within 7%, soft ones worst, but no intensity was compared with a measurement."}, "notes": ["By symmetry, the optical modes are 3A1 + 4E, seen in both Raman and infrared spectra; and A2, seen in neither.", "Only a few kinds of bond are examined in naming a mode's motion, so it may also stretch others.", "The lines are at their harmonic, transverse frequencies. Stability away from Γ wasn't calculated. Intensities are areas, averaged over directions and for a mole of the formula as it's written. A relative one has the largest as 100, and is null where symmetry forbids the line. Brackets give the direction of the field that is absorbed. Only the main shares of the kinetic energy are given.", "The remaining notes are on the crystal's structure and ground state.", "The gap in r²SCAN is typically 20 to 30% too narrow, by our tests."], "structure": {"cell": {"a": 6.434, "c": 8.211}, "sites": [["Cs", "3a", 0, 0, 0], ["Cl", "3a", 0, 0, 0.4644], ["O", "9b", 0.1241, 0.8759, 0.3953]], "relaxed_in": "r²SCAN", "starting_structure": "a measured one from the Crystallography Open Database"}, "values": {"infrared_active_lines": 7, "strongest_line_cm-1": 949, "its_intensity_km_per_mol": 1272, "total_intensity_km_per_mol": 1563, "highest_polar_longitudinal_frequency_cm-1": 1016, "lines": [{"frequency_cm-1": 79, "symmetry": "A1 (∥ c)", "relative_intensity": 2, "raman_active": true, "kinetic_energy": "Cs 39%, O 36%, Cl 26%", "motion": "shifts ClO₃ groups"}, {"frequency_cm-1": 90, "symmetry": "E (⊥ c)", "relative_intensity": 6, "raman_active": true, "kinetic_energy": "Cs 38%, O 34%, Cl 28%", "motion": "shifts ClO₃ groups"}, {"frequency_cm-1": 121, "symmetry": "A2", "relative_intensity": null, "raman_active": false, "kinetic_energy": "O 100%", "motion": "turns ClO₃ groups"}, {"frequency_cm-1": 130, "symmetry": "E (⊥ c)", "relative_intensity": 2, "raman_active": true, "kinetic_energy": "O 96%", "motion": "turns ClO₃ groups"}, {"frequency_cm-1": 478, "symmetry": "E (⊥ c)", "relative_intensity": 5, "raman_active": true, "kinetic_energy": "O 87%", "motion": "bends ClO₃ groups"}, {"frequency_cm-1": 608, "symmetry": "A1 (∥ c)", "relative_intensity": 4, "raman_active": true, "kinetic_energy": "O 69%, Cl 31%", "motion": "bends ClO₃ groups"}, {"frequency_cm-1": 939, "symmetry": "A1 (∥ c)", "relative_intensity": 5, "raman_active": true, "kinetic_energy": "O 73%, Cl 27%", "motion": "stretches Cl–O symmetrically"}, {"frequency_cm-1": 949, "symmetry": "E (⊥ c)", "relative_intensity": 100, "raman_active": true, "kinetic_energy": "O 61%, Cl 39%", "motion": "stretches Cl–O antisymmetrically"}]}, "ground_state": {"method": "r²SCAN", "program": "dft", "energy_above_hull_meV_per_atom": 90, "magnetic_order": "none"}, "notes_on_the_results": {"notes": ["The Born charges, as means over directions and each element's atoms, are 1.34 for Cs, 2.25 for Cl and −1.20 for O. A line's dipole needn't follow from the mean Born charges, since their principal values run from 0.96 to 2.90 for Cl and from −2.10 to −0.65 for O."]}, "run_times": {"this_property": ["r²SCAN DFPT Γ-point phonons, permittivity and Born charges with their ground state (5 atoms, 108 k-points, further k-points of its own for the field's response): 22 s on 4 vCPUs (Intel Xeon)."]}}